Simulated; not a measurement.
{"formula": "PrAl3(BO3)4", "space_group": "C2/c", "property": "relaxed structure and formation energy", "method": {"name": "r²SCAN", "program": "our DFT code", "known_error": "On compounds of trivalent lanthanides with 4f in the core in our tests, it missed measured volumes by 1.5% and five formation enthalpies by 0.1 eV per atom on average. Its competing phases and elements may have used any of our builds. Put on one zero, their energies agreed within 0.13 meV per atom in nine of ten, but about one magnetic run in fifty ended in another state."}, "notes": ["A learned potential took the relaxation's first steps, and DFT finished it. No distortion of lower symmetry was looked for, except any that an order of spins or orbitals brings, so the crystal may be unstable against one.", "The hull is built from a list of measured and predicted phases of these elements, in the same method. Most of those were relaxed by a learned potential and then loosely by DFT, which in a few left the potential's cell as it was.", "A label such as Al1 counts that element's sites, in the structure's order.", "Pr is calculated as trivalent, with its 4f electrons held in the core, so their moment and levels are left out. Its PAW file is pslibrary's, regenerated with an added f projector that was set by agreement with VASP.", "Holding 4f in the core leaves false steps in formation energy from one lanthanide to the next. In our tests against measurement, and relative to La₂O₃, the sesquioxides in plain r²SCAN are bound too weakly by 0.4 eV for each Pr, 0.25 for Nd and 0.1 for Sm, and too strongly by up to 0.1 for Tb to Er and 0.2 for Tm. Gd's and Lu's, with 4f in the valence, are 0.15 and 0.2 too weak on that scale. The steps are smaller in alloys. The energy above the hull mostly cancels these steps. A frozen 4f shell overstates the lanthanides' contraction. In our r²SCAN tests against measured cells, insulators' volumes were typically 2% too large with Pr or Nd and 1 to 2% too small with Dy to Tm, against 0.5% too large with Y, La or Lu. Pr's filled 4f level can really lie above the anions' bands, and narrow the gap greatly. Pr₂O₃'s measured optical gap is 3.9 eV (quoted by Boust et al., arXiv:2110.00400), while in our test HSE06 gave 5.3 with Pr's 4f shell frozen.", "The gap in r²SCAN is usually too narrow, unless a real 4f level lies inside it."], "values": {"formation_energy_eV_per_atom": -3.058, "energy_above_hull_meV_per_atom": 0, "band_gap_eV": 5.64, "gap_is_direct": true, "least_direct_gap_eV": 5.64, "density_g_per_cm3": 4.1, "volume_Å3_per_atom": 9.26, "magnetic_order_without_4f_moments": "none", "dimensions_of_bonding": 3, "is_polar": false, "nearest_neighbours_Å": {"B–O": 1.36, "Al–O": 1.84, "Pr–O": 2.39}, "neighbours": {"Pr": "6 O (2 at 2.39, 2 at 2.42 and 2 at 2.44 Å) [distorted PrO₆ trigonal prism; 4 more O at 3.01 to 3.05 Å]", "Al1 and Al2": "6 O at 1.84 to 1.97 Å [AlO₆ octahedron, angles 78 to 98°]", "B1 and B2": "3 O at 1.36 to 1.39 Å", "O1, O3 and O5": "1 B at 1.36 to 1.37 Å, 1 Al at 1.84 to 1.88 Å (B–O–Al 136 to 141°) and 1 Pr at 2.39 to 2.44 Å", "O2, O4 and O6": "1 B at 1.38 to 1.39 Å and 2 Al at 1.90 to 1.97 Å"}, "shortest_distances_of_other_pairs_Å": {"Al–Al": 2.99, "Pr–Al": 3.64}, "lowest_mixture_of_other_formulas": [{"formula": "Al8O5(BO4)(BO3)3", "space_group": "C2/m", "share_of_atoms": 0.562, "formation_energy_eV_per_atom": -3.087}, {"formula": "PrB3O6", "space_group": "C2/c", "share_of_atoms": 0.25, "formation_energy_eV_per_atom": -2.95, "structure_is_from": "the Materials Project"}, {"formula": "Pr2B4O9", "space_group": "P-1", "share_of_atoms": 0.188, "formation_energy_eV_per_atom": -3.062, "structure_is_by_analogy": true}], "energy_above_that_mixture_meV_per_atom": -10}, "structure": {"cell": {"a": 7.282, "b": 9.377, "c": 11.157, "beta": 103.49}, "sites": [["Pr", "4e", 0, 0.0379, 0.25], ["Al", "4e", 0, 0.5899, 0.25], ["Al", "8f", 0.0556, 0.251, 0.5286], ["B", "8f", 0.1925, 0.3159, 0.2222], ["B", "8f", 0.2478, 0.4709, 0.9938], ["O", "8f", 0.0614, 0.2454, 0.1365], ["O", "8f", 0.0941, 0.3982, 0.9252], ["O", "8f", 0.0964, 0.0999, 0.9402], ["O", "8f", 0.1604, 0.2622, 0.7055], ["O", "8f", 0.1861, 0.4584, 0.2432], ["O", "8f", 0.2489, 0.1189, 0.4958]], "relaxed_in": "r²SCAN", "before_relaxation": {"source": "a calculated one from the Materials Project", "space_group": "C2/c", "cell": {"a": 7.347, "b": 9.446, "c": 11.271, "beta": 103.69}, "sites": [["Pr", "4e", 0, 0.0377, 0.25], ["Al", "4e", 0, 0.5893, 0.25], ["Al", "8f", 0.0553, 0.2507, 0.5284], ["B", "8f", 0.1928, 0.3154, 0.2221], ["B", "8f", 0.2481, 0.471, 0.9941], ["O", "8f", 0.0617, 0.2441, 0.1368], ["O", "8f", 0.0947, 0.3981, 0.9254], ["O", "8f", 0.0958, 0.0991, 0.9396], ["O", "8f", 0.1601, 0.2625, 0.7054], ["O", "8f", 0.187, 0.4582, 0.2429], ["O", "8f", 0.2491, 0.119, 0.4957]]}}, "notes_on_the_results": {"notes": ["Through its 6 O, Pr shares corners with 6 Al and 6 B. Through its 6 O, each Al shares edges with 2 Al, and corners with 2 Pr and 6 B. Through its 3 O, B1 shares corners with 2 Pr and 4 Al. Through its 3 O, B2 shares corners with 1 Pr and 5 Al.", "The formation energy is relative to double hcp Pr, fcc Al, α-rhombohedral B and O₂ molecules.", "Another structure of this formula, one built by analogy with a form of YAl₃B₄O₁₂, in space group R32, lies 3 meV per atom above the crystal, which counts as a tie, and has nearly the same volume.", "The relaxed crystal is itself among the listed phases, one from the Materials Project, and the Materials Project or the COD lists a sample in its space group.", "No moments survive from a start with parallel spins.", "The band gap is direct, at Γ."]}, "run_times": {"relaxation_and_ground_state": ["The learned potential PET-OMat, first guess at the structure, which DFT may not use (40 atoms): 13 s on 4 vCPUs (AMD EPYC).", "Our DFT code, r²SCAN single point, 2 runs (40 atoms): 14 s (30 k-points, spin-polarised) and 14 s (120 k-points) on 16 vCPUs (AMD EPYC).", "Our DFT code, r²SCAN relaxation (40 atoms, 30 k-points, 5 steps): 13 s on 16 vCPUs (AMD EPYC).", "Our DFT code, r²SCAN single point with band energies, 2 runs (40 atoms, 30 k-points): 7 s (bands at 5 k-points) and 15 s (bands at 76 k-points) on 16 vCPUs (AMD EPYC).", "Together these used 18 vCPU-minutes."]}}